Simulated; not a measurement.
{"formula": "BaMgNiGa2", "space_group": "P4/mmm", "property": "orbital make-up of the electronic states", "method": {"name": "r²SCAN, with Löwdin's projections of the states", "program": "our DFT code", "known_error": "In our tests on 61 crystals, our DFT code and VASP agreed within 0.05 eV on a centre and 1 point on a share nine times in ten, but another choice of orbitals often changes a share by 10 to 60% of itself, and typically moves a centre by 0.1 eV, or by 0.3 for an early metal's d and 0.7 for a metal's p."}, "notes": ["Our DFT code projects the states on free atoms' orbitals, made orthogonal by Löwdin's method, and our own script averages over energy, so counts and shares are approximate.", "A shell's centre is the mean energy of the middle 80% of its filled states, over all its element's atoms, and its marks are the means around their 10% and 90% points. Its count includes its share of the bonds, so a formally empty shell has one too.", "Energies are from the Fermi level, and states are counted down to −12 eV, or −17 for Ba 5p, Ga 4s and Ga 4p. A shell may have gaps between its marks, so its centre is a mean and needn't be a level. Weight in a distant band can pull a mark far out, and the centre too.", "Densities of states are of both spins, and are converged to about 5%, except beside narrow peaks and in dips. Those at the Fermi level are averaged over about 0.1 eV, so beside a steep edge they take in its tail.", "The rest of the states lies in shells that aren't named, such as most elements' outer s, or in no orbital, as between the atoms. Most metals' empty p shells aren't projected on, so their neighbours' counts and shares take in part of that weight.", "The empty d shell of Ba is projected on for the shares, and not for the counts.", "The d shell of Ba is wide enough to take in part of the neighbours' states, so its weight at the Fermi level can be too high.", "These states are calculated without spin–orbit coupling, which would split Ba 5p."], "structure": {"cell": {"a": 4.714, "c": 4.917}, "sites": [["Ba", "1a", 0, 0, 0], ["Mg", "1c", 0.5, 0.5, 0], ["Ni", "1d", 0.5, 0.5, 0.5], ["Ga", "2e", 0, 0.5, 0.5]], "relaxed_in": "r²SCAN", "starting_structure": "a calculated one from the Alexandria database"}, "values": {"filled_shells": {"Ba 5p": {"electrons_per_atom": 5.9, "centre_eV": -13.74, "lower_mark_eV": -13.9, "upper_mark_eV": -12.9}, "Ni 3d": {"electrons_per_atom": 8.9, "centre_eV": -2.55, "lower_mark_eV": -3.2, "upper_mark_eV": -1.6}, "Ga 4s": {"electrons_per_atom": 1.5, "centre_eV": -6.25, "lower_mark_eV": -8.1, "upper_mark_eV": -3.6}, "Ga 4p": {"electrons_per_atom": 2.6, "centre_eV": -2.49, "lower_mark_eV": -6.9, "upper_mark_eV": -0.4}}, "states_at_the_fermi_level_per_eV_per_atom": 0.35, "mean_states_per_eV_per_atom_in_ranges_from_the_fermi_level": {"−1.5 to 0 eV": 0.4, "−0.3 to 0 eV": 0.42, "0 to 0.3 eV": 0.32, "0 to 1.5 eV": 0.46}, "shares_at_the_fermi_level_percent": {"Ga 4p": 36, "Ba 5d": 31, "Ni 3d": 22, "Ga 4s": 3, "the rest": 8}, "states_at_the_fermi_level_per_eV_per_atom_of_its_element": {"Ba 5d": 0.55, "Ni 3d": 0.39, "Ga 4s": 0.023, "Ga 4p": 0.32}}, "ground_state": {"method": "r²SCAN", "program": "our DFT code", "energy_above_hull_meV_per_atom": 128, "magnetic_order": "none"}, "notes_on_the_results": {"notes": ["Within 1.5 eV of the Fermi level the density of states, per eV and atom and averaged over about 0.1 eV, is highest (0.72) at −0.40 eV. It stays above half of that from −0.68 to −0.08 eV. Within 1.5 eV of the Fermi level it is lowest (0.19) at −1.05 eV."]}, "run_times": {"this_property": ["Our DFT code, r²SCAN single point with density of states, 2 runs (5 atoms, 448 k-points, 14×14×14 k-mesh for the density of states): 48 to 49 s each on 4 vCPUs (Intel Xeon).", "Of these, the runs added for the analysis of the shells (methods run: r²SCAN) used 3.2 vCPU-minutes.", "Of these, the runs added for the analysis of the Fermi level (methods run: r²SCAN) used 3.3 vCPU-minutes.", "A calculation may also rest on runs that weren't added for it."]}}